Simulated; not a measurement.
{"formula": "Na2Tl3InBr6", "space_group": "C2/m", "property": "orbital make-up of the electronic states", "method": {"name": "r²SCAN+rVV10, with Löwdin's projections of the states", "program": "our DFT code", "known_error": "In our tests on 61 crystals, our DFT code and VASP agreed within 0.05 eV on a centre and 1 point on a share nine times in ten, but another choice of orbitals often changes a share by 10 to 60% of itself, and typically moves a centre by 0.1 eV, or by 0.3 for an early metal's d and 0.7 for a metal's p."}, "notes": ["Our DFT code projects the states on free atoms' orbitals, made orthogonal by Löwdin's method, and our own script averages over energy, so counts and shares are approximate.", "A shell's centre is the mean energy of the middle 80% of its filled states, over all its element's atoms, and its marks are the means around their 10% and 90% points. Its count includes its share of the bonds, so a formally empty shell has one too.", "Energies are from the valence-band top, and states are counted down to −17 eV. A shell may have gaps between its marks, so its centre is a mean and needn't be a level. Weight in a distant band can pull a mark far out, and the centre too.", "The shares of the highest filled and the lowest empty state are means over any states that are degenerate with them. Those within 0.3 eV can differ, since a flatter band nearby can outweigh that state.", "The rest of the states lies in shells that aren't named, such as most elements' outer s, or in no orbital, as between the atoms. Most metals' empty p shells aren't projected on, so their neighbours' counts and shares take in part of that weight.", "These states are calculated without spin–orbit coupling, which would split Br 4p, In 5p and Tl 6p.", "The remaining notes are on the crystal's structure and ground state.", "Without spin–orbit coupling, the gap in r²SCAN+rVV10 of a halide of Tl or Pb is typically about 10% too narrow.", "With spin–orbit coupling a gap in r²SCAN+rVV10 is usually too narrow, so it needn't be nearer the real one than the gap without."], "structure": {"cell": {"a": 19.611, "b": 4.432, "c": 9.134, "beta": 103.24}, "sites": [["Na", "4i", 0.3269, 0, 0.1591], ["Tl", "2a", 0, 0, 0], ["Tl", "4i", 0.3388, 0, 0.669], ["In", "2c", 0, 0, 0.5], ["Br", "4i", 0.1733, 0, 0.6124], ["Br", "4i", 0.1736, 0, 0.069], ["Br", "4i", 0.4805, 0, 0.2427]], "relaxed_in": "r²SCAN+rVV10", "starting_structure": "a calculated one from the Alexandria database"}, "values": {"filled_shells": {"Tl 6s": {"electrons_per_atom": 1.9, "centre_eV": -4.54, "lower_mark_eV": -5.7, "upper_mark_eV": -1.4}, "Tl 6p": {"electrons_per_atom": 0.8, "centre_eV": null, "lower_mark_eV": null, "upper_mark_eV": -2.2}, "In 5s": {"electrons_per_atom": 1.9, "centre_eV": -2.66, "lower_mark_eV": -5.0, "upper_mark_eV": -0.4}, "In 5p": {"electrons_per_atom": 0.9, "centre_eV": null, "lower_mark_eV": null, "upper_mark_eV": -2.0}, "Br 4p": {"electrons_per_atom": 5.5, "centre_eV": -2.68, "lower_mark_eV": -4.2, "upper_mark_eV": -1.6}}, "shares_within_0.3_eV_of_the_valence_band_top_percent": {"Br 4p": 49, "In 5s": 36, "Tl 6s": 10, "Tl 6p": 3, "In 5p": 1, "the rest": 2}, "shares_within_0.3_eV_of_the_conduction_band_bottom_percent": {"Tl 6p": 53, "In 5p": 25, "Br 4p": 8, "Tl 6s": 1, "the rest": 12}, "shares_of_the_highest_filled_state_percent": {"Br 4p": 51, "In 5s": 36, "Tl 6s": 11, "the rest": 1}, "shares_of_the_lowest_empty_state_percent": {"Tl 6p": 55, "In 5p": 26, "Br 4p": 6, "the rest": 13}}, "ground_state": {"method": "r²SCAN+rVV10", "program": "our DFT code", "energy_above_hull_meV_per_atom": 41, "magnetic_order": "none"}, "notes_on_the_results": {"notes": ["Part of Tl 6p lies far down, among the s bands, which pull its lower mark down to −14.9 eV, and can pull its centre too, which comes out at −4.85 eV, so neither is given as a value.", "Part of In 5p lies far down, among the s bands, which pull its lower mark down to −15.0 eV, and can pull its centre too, which comes out at −4.83 eV, so neither is given as a value."]}, "run_times": {"this_property": ["Our DFT code, r²SCAN+rVV10 single point with density of states (12 atoms, 108 k-points, 1,183-point k-mesh for the density of states): 93 s on 16 vCPUs (Intel Xeon)."]}}